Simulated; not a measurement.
{"formula": "CeSm2ErN4", "space_group": "P2/m", "property": "magnetic ground state among collinear orders", "method": {"name": "r²SCAN", "program": "our DFT code", "known_error": "On compounds of Ce, Yb and the actinides in our tests, it told rightly whether a magnet has a net moment or is an antiferromagnet in 29 of 41, and gave moments to 30 of 43 that have no magnetic order. Its competing phases and elements may have used any of our builds. Put on one zero, their energies agreed within 0.13 meV per atom in nine of ten, but about one magnetic run in fifty ended in another state."}, "notes": ["The moments are spins alone, and a site's is that within a sphere whose radius is about 0.4 of its atom's shortest bond.", "Sm and Er are calculated as trivalent, with their 4f electrons held in the core, so those moments and levels are left out. Their PAW files are pslibrary's, regenerated with an added f projector that was set by agreement with VASP.", "r²SCAN leaves the 4f electron of trivalent Ce at the Fermi level, which can make an insulator a metal. A partly filled 4f shell has several states in r²SCAN, and a calculation can end in one that is up to 0.1 eV per atom above the lowest.", "The moment on Ce is the spin alone, without the orbital moment, which opposes the spin and is usually larger."], "caution": "Some of these results are doubtful; see the notes after them.", "structure": {"cell": {"a": 6.105, "b": 3.533, "c": 6.111, "beta": 109.29}, "sites": [["Ce", "1a", 0, 0, 0], ["Sm", "1f", 0, 0.5, 0.5], ["Sm", "1g", 0.5, 0, 0.5], ["Er", "1e", 0.5, 0.5, 0], ["N", "2m", 0.2543, 0, 0.7608], ["N", "2n", 0.2502, 0.5, 0.2417]], "relaxed_in": "r²SCAN", "starting_structure": "a calculated one from the Alexandria database"}, "values": {"magnetic_order_without_the_4f_moments_of_Sm_and_Er": "antiferromagnetic", "kind_of_order_is_decided_in_this_method": false, "net_moment_without_the_4f_moments_of_Sm_and_Er_μB_per_formula_unit": 0.0, "site_moments_without_the_4f_moments_of_Sm_and_Er_μB": {"Ce": [0.36, -0.36]}, "list_of_orders": [{"order": "parallel spins (0.2 μB on Ce)", "energy_meV_per_magnetic_atom": -9.1}, {"order": "parallel spins", "energy_meV_per_magnetic_atom": -7.0}, {"order": "parallel spins (0.3 μB on Ce)", "energy_meV_per_magnetic_atom": -5.4}, {"order": "spins opposed in all of the Ce–Ce pairs at 3.53 Å and all at 6.10 Å (0.2 μB on Ce)", "energy_meV_per_magnetic_atom": -3.7}, {"order": "the ground state's order (spins opposed in none of the Ce–Ce pairs at 3.53 Å and 1/4 at 6.10 Å)", "energy_meV_per_magnetic_atom": -2.1}, {"order": "no moments", "energy_meV_per_magnetic_atom": 0}]}, "ground_state": {"method": "r²SCAN", "program": "our DFT code", "energy_above_hull_meV_per_atom": 21}, "notes_on_the_results": {"notes": ["By their coarse meshes of k-points, the list's energies can be several meV off.", "The magnetic order is undecided, since the lowest states are too close to rank with confidence. One of them has a net moment of 0.4 μB per formula unit, and the values are for another. Spins are parallel out to 3.53 Å, and opposed in 1/4 of the Ce–Ce pairs at 6.11 Å and in 1/4 at 7.06 Å. The spins form (100) layers 5.8 Å apart, two up and two down. Only some starts reach its moments, and DFT often gives such a metal moments that the real one lacks, so this one's may not be real. In the real crystal, ordered 4f spins can induce such weak moments, and set their order.", "No state is clearly lower than this one, of those found from 11 collinear starts. The list's distances and energies, per Ce, are from rougher runs with fewer k-points, on the structure relaxed from parallel spins. With the two compared states relaxed and with the full k-points, this state lies 0.8 meV per Ce below parallel spins. The list leaves out further states, from −3.5 up."]}}